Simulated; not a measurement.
{"formula": "Sr6Y2Ga4O15", "space_group": "C2", "property": "point defect", "of": {"defect": "Si on Ga's site", "site": ["Ga", "4c", 0.0124, 0.51, 0.2348]}, "method": {"name": "r²SCAN supercell at one k-point, searched from several starting structures in PBEsol, corrected for its size, and set against HSE06's band edges", "program": "VASP 6.6.1, with our DFT code for the band edges and the permittivity, and pydefect 0.10.1 for the correction"}, "notes": ["The remaining notes are on the crystal's structure and ground state.", "The gap in r²SCAN is typically 20 to 30% too narrow, by our tests."], "caution": "Some of these results are doubtful; see the notes after them.", "values": {"host_band_gap_eV": 5.23, "stable_charges": [1], "further_charges_may_be_stable": true, "transition_levels": [], "formation_energy_with_fermi_level_at_valence_band_top_eV": {"+1": -3.17}, "formation_energy_with_fermi_level_in_mid_gap_eV": -0.56, "growth_for_these_energies": {"favours_the_defect": "most", "chemical_potentials_from_elements_at_0_K_eV": {"Si": -3.48, "Ga": -0.03}, "in_equilibrium_with": ["solid SrGa₄ from the Materials Project", "solid Y₂O₃ from the Materials Project", "solid Sr₃Ga₄O₉ from the Materials Project", "solid Sr₂SiO₄ from the Materials Project"]}}, "structure": {"cell": {"a": 17.705, "b": 5.808, "c": 7.825, "beta": 90.61}, "sites": [["Sr", "2a", 0, 0, 0], ["Sr", "2b", 0, 0.9406, 0.5], ["Sr", "4c", 0.1581, 0.5839, 0.97], ["Sr", "4c", 0.1764, 0.562, 0.503], ["Y", "4c", 0.1569, 0.0553, 0.2458], ["Ga", "4c", 0.0124, 0.51, 0.2348], ["Ga", "4c", 0.1898, 0.0695, 0.7585], ["O", "2a", 0, 0.5402, 0], ["O", "4c", 0.0404, 0.2116, 0.2696], ["O", "4c", 0.0738, 0.6372, 0.6862], ["O", "4c", 0.0919, 0.718, 0.2659], ["O", "4c", 0.1356, 0.0378, 0.9558], ["O", "4c", 0.1631, 0.0563, 0.5302], ["O", "4c", 0.2331, 0.3515, 0.2222], ["O", "4c", 0.2378, 0.3517, 0.7705]], "relaxed_in": "r²SCAN", "starting_structure": "a guess, made by putting other elements into another crystal's structure, and relaxing or resizing it with learned potentials"}, "ground_state": {"method": "r²SCAN", "program": "our DFT code", "energy_above_hull_meV_per_atom": 0, "magnetic_order": "none"}, "notes_on_the_results": {"notes": ["Charges from +1 to −1 were calculated, in a supercell of 81 atoms whose images lie 9.7 Å apart. There, at one mean-value k-point, away from Γ, VASP relaxed 13 defect structures with PBEsol, and then, with r²SCAN, the best at each charge that the defect held. A relaxation stops, often at its first step in the second functional, once it is predicted to gain under 4 meV more in the first or 8 meV in the second, and that gain is counted. One that runs out of steps may have up to 50 meV left. The size correction (after Kumagai and Oba) uses a static permittivity of 14 to 26 by axis. Of two sites it is on the one that is lowest at a charge of +1, by 0.35 eV in PBEsol. Its other charges were started only there, and on another site its levels may differ.", "Aligned by the mean electrostatic potential, HSE06's valence-band top lies 0.77 eV below r²SCAN's, and its conduction-band bottom 0.23 eV above r²SCAN's, whose gap is 4.23 eV with the supercell's settings. Unless it is said below, a deep level stays put while those edges move, so its depth changes by that edge's shift.", "At a charge of +1, it has 4 O at 1.61 to 1.66 Å, where Ga had 4 O at 1.81 to 1.87 Å. At a charge of −1, it has 4 O at 1.63 to 1.66 Å, where Ga had 4 O at 1.81 to 1.87 Å, and one O atom has moved 1.3 Å off its site.", "At a charge of −1, but for the move of the conduction-band bottom to HSE06's, electrons are bound hardly more deeply than in the perfect crystal, if at all, and may lie on the host. So that charge isn't counted. Whether a charge more negative than +1 is stable isn't known, since that turns on an energy that this method can't give.", "These numbers aren't settled, and are only for information. With the Fermi level at the valence-band top, the formation energy came out at 1.88 eV at a charge of 0 and 5.63 eV at −1. Counted from the valence-band top, the runs put the level (+1/−1) at 4.40 eV.", "O₂ is taken as no richer than at 1000 K and 1 bar, and all else is at 0 K. With the Fermi level less than 3.17 eV above the valence-band top its energy is below zero, so it would form until it had pushed the Fermi level back.", "Only the nearest neighbours are listed, so longer bonds may be left out. HSE06 often makes so wide a gap too narrow, by a few tenths of an eV or, in the widest, by over 2 eV, so levels may lie further from one edge or both than is given, and one just inside the true gap may be missed. The edges' error also passes into the formation energies of charged states, and of those with a shallow or localised carrier."], "on_the_method": {"known_error": "Twenty donors' levels were 0.15 eV from measured ones on average, but the seven deeper than 0.1 eV were 0.4 off and the worst 1.4; formation energies were 0.5 eV off for Schottky and Frenkel pairs, nearly all in halides, and a like calculation of neutral oxygen vacancies was 0.8 eV off."}}, "run_times": {"this_property": ["Our DFT code, r²SCAN single point (27 atoms, 24 k-points): 29 s on 4 vCPUs (AMD EPYC).", "Our DFT code, HSE06 single point with band energies (27 atoms, 15 k-points, bands at 2 k-points): 1.8 min on 16 vCPUs (AMD EPYC).", "Our DFT code, r²SCAN single point with band energies (27 atoms, 50 k-points, bands at 4 k-points): 13 s on 16 vCPUs (AMD EPYC).", "Our DFT code, r²SCAN DFPT Γ-point phonons, permittivity and Born charges with their ground state (27 atoms, 24 k-points, further k-points of its own for the field's response): 2.1 min on 16 vCPUs (AMD EPYC).", "pydefect, finite-size charge corrections, 12 runs: 2 to 3 s each on 4 vCPUs (AMD EPYC), summing to 31 s.", "Its runs, timed or not, include those on the perfect crystal, and any on an element, but not those behind its hull of competing phases."]}}